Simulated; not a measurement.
{"formula": "Sc8As3Te4Se", "space_group": "R-3m", "property": "optical response and colour of a metal", "method": {"name": "r²SCAN", "program": "dft", "known_error": "In our tests on 21 metals, its reflectance near 633 nm missed the measured one by 4 percentage points in the median, but by 19 to 28 in copper, TiN and AuAl₂, and in an earlier test by 38 in VN."}, "notes": ["The spectrum is that of independent particles, without local fields or spin–orbit coupling. The free electrons' damping isn't calculated, but taken as 0.1 eV. The transitions between bands are smeared by 0.1 eV, and their lifetimes, which would smooth peaks and dips, are left out.", "A reflectance is a flat surface's at normal incidence, and the colour is that of its mirror reflection in daylight. They and ε are means over polarisations. The film is free-standing and has that mean ε, and the sunlight is AM1.5G. The sphere is far smaller than the wavelength, and a value for a range is a mean over photon energy. The dip is the lowest clear local minimum from 390 to 750 nm, and its place is only rough.", "The lowest plasmon is taken as the first energy at which ε₁ rises through zero with an ε₂ under 2, or under 5 if that zero is sharp. The strongest peak of energy loss can lie far higher. Over 8 eV ε₁ often grazes zero, so the plasmon can be many eV wide, and another zero could have counted. Its energy hasn't been tested against measurement."], "structure": {"cell": {"a": 7.964, "c": 20.04}, "sites": [["Sc", "6c", 0, 0, 0.2376], ["Sc", "18h", 0.1631, 0.8369, 0.0955], ["As", "9d", 0.5, 0, 0.5], ["Te", "3a", 0, 0, 0], ["Te", "9e", 0.5, 0, 0], ["Se", "3b", 0, 0, 0.5]], "relaxed_in": "r²SCAN", "starting_structure": "a calculated one from the Alexandria database"}, "values": {"unscreened_plasma_energy_of_free_electrons_eV": 3.15, "least_unscreened_plasma_energy_over_polarisations_eV": 2.18, "polarisation_of_plasmon_and_onset": "across c", "lowest_plasmon_eV": 17.14, "interband_onset_eV": null, "reflectance_percent": {"450 nm": 29, "550 nm": 30, "633 nm": 30, "650 nm": 30}, "permittivity_at_633_nm": {"ε1": 4.6, "ε2": 7.2}, "dip_in_reflectance": {"wavelength_nm": 460, "reflectance_percent": 29}, "interband_ε2": {"0.5 eV": 21, "0.75 eV": 5.6, "1 eV": 3.7, "1.25 eV": 9.3, "1.5 eV": 11, "2 eV": 7.0, "3 eV": 7.2, "5 eV": 9.2}, "colour_CIELAB": {"L*": 61, "a*": 0, "b*": 1, "C*": 1}, "sunlight_absorbed_by_an_opaque_piece_percent": 60, "daylight_through_a_10_nm_film_percent": 50, "width_of_hyperbolic_range_eV": 0.44, "absorption_of_a_small_sphere_in_water_um2_per_um3": {"400 to 700 nm": 13, "700 to 1350 nm": 12}, "mean_interband_ε2_from_800_to_2500_nm": 8.3}, "ground_state": {"method": "r²SCAN", "program": "dft", "energy_above_hull_meV_per_atom": 36, "magnetic_order": "none"}, "notes_on_the_results": {"notes": ["The free electrons' plasma energy is 3.15 eV (3.5 across c and 2.2 along c). The plasmon is given for light polarised across c, where the crystal conducts best. That polarisation's ε₁ first rises through zero at 1.26 eV, but with an ε₂ of 5.6 that is too damped to count as a plasmon. The lowest zero that is sharp, or has little loss, is the plasmon at 17.14 eV. By axis, the lowest plasmons are: none under 8 eV (a zero at 1.26 eV is too damped) across c and 0.61 eV along c.", "Up to 8 eV, the mean ε₂ of the transitions between bands has local peaks of 12 at 1.4 eV and 11 at 4.1 eV. For light polarised across c, the ε₂ of the transitions between bands is already over 1 at 0.3 eV, the lowest energy that is looked at, so no onset is given. A clear window, in which it stays under 1 just above the plasmon, is looked for only where the plasmon lies under 5 eV.", "At 633 nm, depending on the polarisation, it reflects 27% across c and 35% along c, a contrast of 8 points.", "Between 0.5 and 5 eV, a small sphere of it in water absorbs with its most prominent peak at 1.13 eV, where its cross-section for each volume is 19 μm² per μm³ and ε is −3.7 + 4.4i for the polarisation that absorbs most. By 5 eV that cross-section has risen further, to 48. The sphere's plasmon needs ε₁ near −3.5 and a small ε₂.", "From 0.67 eV to 1.11 eV the crystal is hyperbolic: ε₁ is negative for one polarisation and positive for another, and in both larger in size than ε₂. The loss matters least at 0.80 eV, where ε is −23 + 8.3i across c and 9.7 + 3.0i along c. Its lower end is set by the positive ε₁, and just beyond it ε is 3.0 + 3.4i along c. Its upper end is set by the negative ε₁, and just beyond it ε is −4.0 + 4.4i across c."]}, "run_times": {"this_property": ["r²SCAN single point with independent-particle optics (16 atoms, 6×6×6 k-mesh, 251 bands, k·p interpolation between the k-points): 5.8 min on 4 vCPUs (Intel Xeon)."]}}